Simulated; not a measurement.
{"formula": "FeNiSi2", "space_group": "Cm", "property": "electric field gradients and quadrupole couplings", "method": {"name": "r²SCAN", "program": "our DFT code", "known_error": "In our tests on 74 crystals, none a known magnet or with a U, 83 quadrupole couplings lay typically 10% from the measured ones, but small ones can be far off, and in four salts with nearly degenerate d orbitals Fe's Mössbauer splittings were mostly 1.6 to 3 times too large."}, "notes": ["The gradients are for atoms at rest. Vzz is the tensor's principal value of largest size. A coupling is the size of eQVzz/h, for the isotope's tabulated quadrupole moment Q (Stone, IAEA, INDC(NDS)-0833, 2021). A site's number counts its element's sites in the structure's order.", "The gradient at Ni is less sure than the known error says. In our repeats of gradients over 0.3 × 10²¹ V/m² that passed our other checks, our DFT code's and VASP's sizes differed by over a quarter at 17 of 48 sites of Ni and 12 of 44 of Ir, against 4% of all others.", "The gradients are those of the magnetic state, whose order, uneven filling of the orbitals or slight distortion can give a site a gradient or an asymmetry that the structure's symmetry forbids. Where it makes a site's atoms differ, the largest is given. An NQR line leaves out the hyperfine field of that order, which would split it.", "The remaining notes are on the crystal's structure and ground state.", "r²SCAN puts the magnetic metals Cr, Fe and Co too low in energy beside many of their compounds, so one that has been made can seem unstable, most of all where that element is among its competing phases.", "r²SCAN can give a metal moments that are too large, or that the real one lacks, and can choose the wrong order."], "caution": "Some of these results are doubtful; see the notes after them.", "structure": {"cell": {"a": 8.138, "b": 2.843, "c": 3.892, "beta": 105.24}, "sites": [["Fe", "2a", 0, 0, 0], ["Ni", "2a", 0.2318, 0, 0.6139], ["Si", "2a", 0.4929, 0, 0.4834], ["Si", "2a", 0.7337, 0, 0.1173]], "relaxed_in": "r²SCAN", "starting_structure": "a calculated one from the Alexandria database"}, "values": {"sites": {"Fe": {"Vzz_1e21_V_per_m2": -2.23, "asymmetry": 0.67}, "Ni": {"Vzz_1e21_V_per_m2": -1.6, "asymmetry": 0.1, "Vzz_axis": "at 46° to its shortest bond (to Si)", "isotope": "61Ni", "quadrupole_coupling_size_MHz": 6.28, "highest_NQR_line_MHz": 3.15}, "Si1": {"Vzz_1e21_V_per_m2": -3.33, "asymmetry": 0.34}, "Si2": {"Vzz_1e21_V_per_m2": -3.46, "asymmetry": 0.28}}}, "ground_state": {"method": "r²SCAN", "program": "our DFT code", "energy_above_hull_meV_per_atom": 71, "magnetic_order": "antiferromagnetic"}, "notes_on_the_results": {"notes": ["By Löwdin's projections, Ni's d orbitals hold 8.90 electrons, and dxy + dx²−y² − (dxz + dyz)/2 − dz² is 0.00, with z along the axis of Vzz. These counts move charge from anions to cations, so they compare only between sites with like neighbours, and to about 0.03 electron. A positive imbalance makes Vzz more positive, but uneven p orbitals, which aren't counted, often outweigh it.", "At Fe, Si1 and Si2, a coarser mesh of k-points may change the gradient by up to a quarter, or by 0.04 × 10²¹ V/m² where it is small.", "The remaining notes are on the crystal's structure and ground state.", "The crystal lies 71 meV per atom above another structure of this formula, one from our own calculations in space group R3."]}, "run_times": {"this_property": ["Our DFT code, r²SCAN single point with electric field gradients, 2 runs (8 atoms, spin-polarised): 76 s (2,112 k-points) and 2.4 min (4,410 k-points) on 16 vCPUs.", "Our DFT code, r²SCAN single point (8 atoms, 2,720 k-points, spin-polarised): 2.3 min on 16 vCPUs (AMD EPYC).", "Together these used 95 vCPU-minutes."]}}